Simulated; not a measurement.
{"formula": "AuAlSe2", "space_group": "Ibam", "property": "point defect", "of": {"defect": "interstitial H"}, "method": {"name": "r²SCAN+rVV10 supercell at one k-point, searched from several starting structures in PBEsol, corrected for its size, and set against HSE06's band edges", "program": "VASP 6.6.1, with our DFT code for the band edges and the permittivity, and pydefect 0.10.1 for the correction", "known_error": "Hydrogen's levels were 0.07 eV from measured ones on average in eight semiconductors; formation energies were 0.5 eV off for Schottky and Frenkel pairs, nearly all in halides, and a like calculation of neutral oxygen vacancies was 0.8 eV off."}, "notes": ["Charges from +1 to −1 were calculated, in a supercell of 48 atoms whose images lie 11.3 Å apart. There, at one mean-value k-point, away from Γ, VASP relaxed eleven defect structures with PBEsol, and then, with r²SCAN+rVV10, the best at each charge that the defect held. A relaxation stops, often at its first step in the second functional, once it is predicted to gain under 4 meV more in the first or 8 meV in the second, and that gain is counted. One that runs out of steps may have up to 50 meV left. The size correction (after Kumagai and Oba) uses a static permittivity of 5.9 to 9.5 by axis.", "H₂ is taken as no richer than at 1000 K and 1 bar, and all else is at 0 K.", "Only its likeliest places were calculated, so a lower one may have been missed. Only the nearest neighbours are listed, so longer bonds may be left out.", "The remaining notes are on the crystal's structure and ground state.", "The gap in r²SCAN+rVV10 is typically 20 to 30% too narrow, by our tests.", "With spin–orbit coupling a gap in r²SCAN+rVV10 is usually too narrow, so it needn't be nearer the real one than the gap without."], "caution": "The crystal's structure or ground state is in some doubt; see the notes after the results.", "structure": {"cell": {"a": 6.598, "b": 9.407, "c": 6.189}, "sites": [["Au", "4c", 0, 0, 0], ["Al", "4b", 0.5, 0, 0.25], ["Se", "8j", 0.1911, 0.3551, 0]], "relaxed_in": "r²SCAN+rVV10", "starting_structure": "a guess, made by putting other elements into another crystal's structure, and relaxing or resizing it with learned potentials"}, "values": {"host_band_gap_eV": 2.03, "stable_charges": [1, -1], "further_charges_may_be_stable": true, "transition_levels": [{"charges": "+1/-1", "above_valence_band_eV": 0.91, "below_conduction_band_eV": 1.12}], "formation_energy_with_fermi_level_at_valence_band_top_eV": {"+1": 0.94, "0": 1.85, "-1": 2.76}, "formation_energy_with_fermi_level_in_mid_gap_eV": 1.74, "growth_for_these_energies": {"favours_the_defect": "most", "chemical_potentials_from_elements_at_0_K_eV": {"H": -0.71}, "in_equilibrium_with": ["H₂ gas at 1000 K and 1 bar"]}, "capture_of_a_carrier": {"charge_before": 1, "captures": "electron", "zero_phonon_line_eV": 1.12, "relaxation_energy_eV": 0.11, "mean_phonon_energy_meV": null, "huang_rhys_factor": null, "classical_barrier_to_nonradiative_capture_eV": null, "emission_peak_if_radiative_eV": 1.01, "emission_width_at_300_K_eV": 0.17}}, "ground_state": {"method": "r²SCAN+rVV10", "program": "our DFT code", "energy_above_hull_meV_per_atom": 1, "magnetic_order": "none"}, "notes_on_the_results": {"notes": ["Aligned by the mean electrostatic potential, HSE06's valence-band top lies 0.30 eV below r²SCAN+rVV10's, and its conduction-band bottom 0.14 eV above r²SCAN+rVV10's, whose gap is 1.60 eV with the supercell's settings. These values leave out spin–orbit coupling, which narrows the ground state's gap by 0.13 eV. Unless it is said below, a deep level stays put while those edges move, so its depth changes by that edge's shift.", "The level (+1/−1) takes more than one electron at once, but there the charge 0 lies 0.01 eV higher, so near that a negative U isn't shown.", "At a charge of +1, it has 2 Au at 1.75 Å. At a charge of −1, it has 2 Al at 1.78 Å.", "At a charge of +1 the defect can capture an electron from the conduction-band bottom, which frees 1.12 eV. The atoms then move, by 2.3 amu^½ Å in mass-weighted distance, and give 0.11 eV to phonons, so the emission peaks at 1.01 eV. Of that relaxation, 0.04 eV is the correction for the cell's size, mostly for the ions' polarisation beyond it. The motion and its forces are only those within the cell. They relax too little within the cell for the phonons' energy to be told from noise, but by a classical estimate the band is 0.17 eV wide at half its height at 300 K. As it came, that energy is 29 meV, for a Huang–Rhys factor of 3.6, which is only for information. The two states' parabolas cross 2.4 eV up, which is the classical barrier to capture without light. Any error in HSE06's gap passes into these energies. This capture is at the level (+1/0), 0.92 eV above the valence-band top and 1.12 eV below the conduction-band bottom. That isn't among the levels above, since the state at a charge of 0 misses being stable by 0.01 eV where it comes nearest. In that state, with one unpaired electron and 50% of the atoms' spin on two Au and one H, it has 2 Au at 1.76 Å. With so little relaxation the barrier can't be told from noise either. In our tests in GaN, this method's emission peaks were 0.15 to 0.9 eV too low.", "The remaining notes are on the crystal's structure and ground state.", "Only estimates put some other structures of this formula higher, so one may still be lower. They rest partly on a stored DFT result in our DFT code's r²SCAN+D4, shifted by a fit to the scale of our DFT code's r²SCAN+rVV10, and partly on a structure that a learned potential relaxed, and DFT didn't."]}, "run_times": {"this_property": ["Our DFT code, r²SCAN single point, 2 runs (8 atoms): 5 s (48 k-points) and 9 s (192 k-points) on 4 vCPUs (AMD EPYC).", "Our DFT code, r²SCAN single point with band energies, 5 runs (8 atoms, 48 k-points): from 5 s (bands at 7 k-points) to 16 s (bands at 76 k-points) on 4 vCPUs (AMD EPYC), summing to 38 s.", "Our DFT code, HSE06 single point with band energies (8 atoms, 48 k-points, bands at 2 k-points): 20 s on 16 vCPUs (AMD EPYC).", "Our DFT code, r²SCAN single point with band energies (8 atoms, 5×5×5 k-mesh, bands at 4 k-points): 9 s on 4 vCPUs (Intel Xeon).", "Our DFT code, r²SCAN DFPT Γ-point phonons, permittivity and Born charges with their ground state (8 atoms, 72 k-points, further k-points of its own for the field's response): 40 s on 16 vCPUs (Intel Xeon).", "pydefect, finite-size charge corrections, 20 runs: 2 to 4 s each on 4 vCPUs (Intel Xeon), summing to 59 s.", "Its runs, timed or not, include those on the perfect crystal, and any on an element, but not those behind its hull of competing phases."]}}